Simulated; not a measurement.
{"series": "Capture at the (+1/0) level of v_Ga in zinc-blende GaAs, alone and with a neighbouring defect", "what_changes": "the neighbour", "about": "These values are gathered from the members' own records, and the series may have further members that aren't given here. A pair of members is compared in the methods that have both. The methods disagree on it if two put it in opposite orders, each by more than any stated margin, and it's otherwise too close to tell if one is within that margin. Signs are counted likewise. A percentage is null where the mean size is within the margin. Agreement between methods doesn't show that they're right.", "quantities": [{"quantity": "the level above the valence band, in eV", "methods_and_checks": ["DFT, in supercells of 120 to 224 sites, with the screened hybrid HSE06, r²SCAN with 1/ε∞ of exact exchange (DD-r²SCAN), the middle-range hybrid HISS and plain r²SCAN. Each has its own band edges and its own curves, along the line between the two charges' minima. A small v is a vacancy. HSE06's levels passed their lab check, missing 55 measured ones, mostly in Si, Ge and GaN, by 0.13 eV on average (10% of the gap), while HISS's and r²SCAN's failed it. HSE06's differences within a host missed by 0.14 eV, nearly their own mean size, its only three in oxides were about 0.4 eV too shallow, and no gate oxide or silicon nitride was checked."], "members": [{"member": "v_As–v_Ga", "note": "Its own record has further notes. It's outside the gap in r²SCAN.", "HSE06": 0.1, "HISS": 0.29, "r²SCAN": -0.01}, {"member": "As_Ga–v_Ga", "note": "Its own record has further notes. The search for starts, in HSE06 or r²SCAN, met a state well under its own lowest As_Ga–v_Ga(+1), at this charge or another, in which the host had rearranged further or another defect had formed. That state wasn't taken as a start.", "HSE06": 0.11, "r²SCAN": 0.01}]}, {"quantity": "the mean of the two charges' relaxation energies, in eV", "methods_and_checks": ["DFT, in supercells of 120 to 224 sites, with the screened hybrid HSE06, r²SCAN with 1/ε∞ of exact exchange (DD-r²SCAN), the middle-range hybrid HISS and plain r²SCAN. Each has its own band edges and its own curves, along the line between the two charges' minima. A small v is a vacancy. These missed their lab check: 20 in HSE06, mostly in GaN, were too large by 0.17 eV on average (53% of their mean), as an offset and not a factor, though changes within a host were good to 28%."], "members": [{"member": "v_As–v_Ga", "note": "Its own record has further notes. HSE06's, DD-r²SCAN's and r²SCAN's rest on an extended curve."}, {"member": "As_Ga–v_Ga", "note": "Its own record has further notes. HSE06's and DD-r²SCAN's rest on an extended curve."}]}, {"quantity": "the classical barrier to capturing an electron, in eV, where the level is in the gap and the curves give one under 2.5", "methods_and_checks": ["DFT, in supercells of 120 to 224 sites, with the screened hybrid HSE06, r²SCAN with 1/ε∞ of exact exchange (DD-r²SCAN), the middle-range hybrid HISS and plain r²SCAN. Each has its own band edges and its own curves, along the line between the two charges' minima. A small v is a vacancy. These missed their lab check: half of 16 in HSE06 were 0.12 to 2.3 eV where the measured activation energy is under 0.09, so a high one doesn't show that the real capture is slow."], "members": [{"member": "v_As–v_Ga", "note": "Its own record has further notes. HSE06's and DD-r²SCAN's rest on an extended curve."}, {"member": "As_Ga–v_Ga", "note": "Its own record has further notes. HSE06's is 1.8 to over 2.5, by where the extension begins. HISS's and r²SCAN's rest on an extended curve. In HSE06 the range of the electron's barrier includes an extension from a point at which two orbitals seem to mix, which tends to be too high."}]}, {"quantity": "the classical barrier to capturing a hole, in eV, where the level is in the gap and the curves give one under 2.5", "methods_and_checks": ["DFT, in supercells of 120 to 224 sites, with the screened hybrid HSE06, r²SCAN with 1/ε∞ of exact exchange (DD-r²SCAN), the middle-range hybrid HISS and plain r²SCAN. Each has its own band edges and its own curves, along the line between the two charges' minima. A small v is a vacancy. These missed their lab check: half of 16 in HSE06 were 0.12 to 2.3 eV where the measured activation energy is under 0.09, so a high one doesn't show that the real capture is slow."], "members": [{"member": "v_As–v_Ga", "note": "Its own record has further notes. HSE06's, DD-r²SCAN's and HISS's rest on an extended curve.", "HSE06": 0.0, "DD-r²SCAN": 0.0, "HISS": 0.01}, {"member": "As_Ga–v_Ga", "note": "Its own record has further notes. HSE06's, DD-r²SCAN's and HISS's rest on an extended curve.", "HSE06": 0.0, "DD-r²SCAN": 0.0, "HISS": 0.01, "r²SCAN": 0.02}], "agreement": {"margin": 0.03, "all methods": {"on_each_member's_sign": {"agree": 0, "disagree": 0, "too_close_to_tell": 2}, "on_each_pair's_order": {"agree": 0, "disagree": 0, "too_close_to_tell": 1}}, "DD-r²SCAN against HSE06": {"on_each_member's_sign": {"agree": 0, "disagree": 0, "too_close_to_tell": 2}, "on_each_pair's_order": {"agree": 0, "disagree": 0, "too_close_to_tell": 1}, "mean_difference": 0.0, "mean_absolute_difference_as_percent_of_the_mean_size": null, "mean_absolute_difference_in_changes_between_members_as_percent_of_their_mean_size": null}, "HISS against HSE06": {"on_each_member's_sign": {"agree": 0, "disagree": 0, "too_close_to_tell": 2}, "on_each_pair's_order": {"agree": 0, "disagree": 0, "too_close_to_tell": 1}, "mean_difference": 0.01, "mean_absolute_difference_as_percent_of_the_mean_size": null, "mean_absolute_difference_in_changes_between_members_as_percent_of_their_mean_size": null}}}]}